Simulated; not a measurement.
{"formula": "TaNbW2B4", "space_group": "Pmm2", "property": "relaxed structure and formation energy", "method": {"name": "r²SCAN", "program": "dft", "known_error": "On alloys and other crystals with few anions or none in our tests, it missed measured formation enthalpies by 0.05 eV per atom and volumes by 1.5% on average. Its competing phases and elements may have used one too. Put on one zero, their energies agreed within 0.13 meV per atom in nine of ten, but about one magnetic run in fifty ended in another state."}, "notes": ["A learned potential took the relaxation's first steps, and DFT finished it. No distortion of lower symmetry was looked for, except any that an order of spins or orbitals brings, so the crystal may be unstable against one.", "The values with spin–orbit coupling rest on a further run, with no atom moved. All the others leave it out.", "The hull is built from a list of measured and predicted phases of these elements, in the same method. Most of those were relaxed by a learned potential and then loosely by DFT, which in a few left the potential's cell as it was.", "In our tests the cohesive energies of 22 transition metals missed by 0.4 eV per atom on average, and a compound carries its elements' errors in proportion.", "The states at the Fermi level are averaged over about 0.1 eV.", "A label such as W1 counts that element's sites, in the structure's order.", "Our list of phases has no other structure of this formula, so none was compared."], "values": {"formation_energy_eV_per_atom": -0.638, "energy_above_hull_meV_per_atom": 0, "cohesive_energy_eV_per_atom": 7.52, "band_gap_eV": 0.0, "states_at_fermi_level_per_eV_per_atom": 0.35, "unenhanced_sommerfeld_coefficient_mJ_per_K2_per_mol_of_atoms": 0.82, "density_g_per_cm3": 13.17, "volume_Å3_per_atom": 10.79, "magnetic_order": "none", "formation_energy_with_spin_orbit_eV_per_atom": -0.629, "band_gap_with_spin_orbit_eV": 0.0, "states_at_fermi_level_with_spin_orbit_per_eV_per_atom": 0.35, "dimensions_of_bonding": 3, "is_polar": true, "nearest_neighbours_Å": {"B–B": 1.87, "W–B": 2.35, "Ta–B": 2.36, "Nb–B": 2.37}, "neighbours": {"Ta": "7 B (4 at 2.36, 2 at 2.40 and 1 at 2.50 Å), 6 W (4 at 2.87 and 2 at 2.93 Å) and 4 Ta (2 at 3.12 and 2 at 3.23 Å)", "Nb": "7 B (4 at 2.37, 2 at 2.40 and 1 at 2.51 Å), 6 W (4 at 2.88 and 2 at 2.94 Å) and 4 Nb (2 at 3.12 and 2 at 3.23 Å)", "W1": "7 B (4 at 2.35, 2 at 2.37 and 1 at 2.56 Å), 4 Nb at 2.88 Å, 2 Ta at 2.93 Å and 4 W (2 at 3.12 and 2 at 3.23 Å)", "W2": "7 B (4 at 2.36, 2 at 2.37 and 1 at 2.53 Å), 4 Ta at 2.87 Å, 2 Nb at 2.94 Å and 4 W (2 at 3.12 and 2 at 3.23 Å)", "B1": "2 B at 1.87 Å (113° apart), 4 W at 2.36 Å, 2 Nb at 2.40 Å and 1 Ta at 2.50 Å", "B2": "2 B at 1.87 Å (113° apart), 4 W at 2.35 Å, 2 Ta at 2.40 Å and 1 Nb at 2.51 Å", "B3": "2 B at 1.87 Å (113° apart), 4 Nb at 2.37 Å and 3 W (2 at 2.37 and 1 at 2.56 Å)", "B4": "2 B at 1.87 Å (113° apart), 4 Ta at 2.36 Å and 3 W (2 at 2.37 and 1 at 2.53 Å)"}, "lowest_mixture_of_other_formulas": [{"formula": "NbWB2", "space_group": "Amm2", "share_of_atoms": 0.5, "formation_energy_eV_per_atom": -0.634, "structure_is_from": "the Materials Project"}, {"formula": "TaWB2", "space_group": "Amm2", "share_of_atoms": 0.5, "formation_energy_eV_per_atom": -0.642, "structure_is_by_analogy": true}], "energy_above_that_mixture_meV_per_atom": 0}, "structure": {"cell": {"a": 3.123, "b": 3.227, "c": 8.564}, "sites": [["Ta", "1a", 0, 0, 0], ["Nb", "1b", 0, 0.5, 0.5002], ["W", "1c", 0.5, 0, 0.2896], ["W", "1d", 0.5, 0.5, 0.7913], ["B", "1a", 0, 0, 0.7083], ["B", "1b", 0, 0.5, 0.2072], ["B", "1c", 0.5, 0, 0.5885], ["B", "1d", 0.5, 0.5, 0.0865]], "relaxed_in": "r²SCAN", "before_relaxation": {"source": "a calculated one, made by putting other elements into a structure from the Materials Project or the Crystallography Open Database and relaxing it with the learned potential PET-OMat", "space_group": "Pmm2", "cell": {"a": 3.136, "b": 3.238, "c": 8.614}, "sites": [["Ta", "1a", 0, 0, 0], ["Nb", "1b", 0, 0.5, 0.4997], ["W", "1c", 0.5, 0, 0.2895], ["W", "1d", 0.5, 0.5, 0.7914], ["B", "1a", 0, 0, 0.7078], ["B", "1b", 0, 0.5, 0.206], ["B", "1c", 0.5, 0, 0.5899], ["B", "1d", 0.5, 0.5, 0.0876]]}}, "notes_on_the_results": {"notes": ["The formation energy is relative to bcc Ta, bcc Nb, bcc W and α-rhombohedral B.", "No lower state came from starting with parallel or opposed spins."]}, "run_times": {"relaxation_and_ground_state": ["r²SCAN single point, 10 runs (8 atoms): from 10 s (378 k-points, light settings) to 28 s (968 k-points) on 4 vCPUs (AMD EPYC), summing to 2.9 min.", "r²SCAN single point, 4 runs (16 atoms, spin-polarised, light settings): from 14 s (216 k-points) to 20 s (192 k-points) on 16 vCPUs (AMD EPYC), summing to 63 s.", "r²SCAN relaxation (8 atoms, 432 k-points, 5 steps): 9 s on 16 vCPUs (AMD EPYC).", "r²SCAN single point with band energies (8 atoms, 486 k-points, bands at 438 k-points): 23 s on 16 vCPUs (AMD EPYC).", "r²SCAN single point with density of states (8 atoms, 200 k-points, 1,600-point k-mesh for the density of states): 30 s on 4 vCPUs (AMD EPYC).", "r²SCAN+SOC single point with density of states (8 atoms, 200 k-points, 1,600-point k-mesh for the density of states): 24 s on 16 vCPUs (AMD EPYC).", "Together these used 45 vCPU-minutes."]}}